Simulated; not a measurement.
{"formula": "Fe2IrCu", "space_group": "Cmmm", "property": "electric field gradients and quadrupole couplings", "method": {"name": "r²SCAN", "program": "dft", "known_error": "These runs use the DFT code's usual PAW data, as the ground state did."}, "notes": ["The gradients are for atoms at rest. Vzz is the tensor's principal value of largest size. A coupling is the size of eQVzz/h, for the isotope's tabulated quadrupole moment Q (Stone, IAEA, INDC(NDS)-0833, 2021).", "Spin–orbit coupling is left out, which can move the gradients at and beside Ir. In our tests it moved some heavy elements' by next to nothing, and Bi's in Bi₂Se₃ by over half.", "The gradients are those of the magnetic state, whose order, uneven filling of the orbitals or slight distortion can give a site a gradient or an asymmetry that the structure's symmetry forbids. Where it makes a site's atoms differ, the largest is given. An NQR line leaves out the hyperfine field of that order, which would split it.", "The remaining notes are on the crystal's structure and ground state.", "r²SCAN puts the magnetic metals Cr, Fe and Co too low in energy beside many of their compounds, so one that has been made can seem unstable, most of all where that element is among its competing phases.", "r²SCAN can give a metal moments that are too large, or that the real one lacks, and can choose the wrong order."], "caution": "Some of these results are doubtful; see the notes after them.", "structure": {"cell": {"a": 5.297, "b": 6.979, "c": 2.762}, "sites": [["Fe", "4e", 0.25, 0.25, 0], ["Ir", "2c", 0.5, 0, 0.5], ["Cu", "2d", 0, 0, 0.5]], "relaxed_in": "r²SCAN", "starting_structure": "a calculated one from the Alexandria database"}, "values": {"sites": {"Fe": {"Vzz_1e21_V_per_m2": -5.69, "asymmetry": 0.35}, "Ir": {"Vzz_1e21_V_per_m2": -10.1, "asymmetry": 0.03, "Vzz_axis": "along c (towards a neighbouring Ir)", "isotope": "191Ir", "quadrupole_coupling_size_MHz": 200, "highest_NQR_line_MHz": 99.8}, "Cu": {"Vzz_1e21_V_per_m2": -4.09, "asymmetry": 0.2, "isotope": "63Cu", "quadrupole_coupling_size_MHz": 21.8, "highest_NQR_line_MHz": 11.0}}}, "ground_state": {"method": "r²SCAN", "program": "dft", "energy_above_hull_meV_per_atom": 89, "magnetic_order": "antiferromagnetic"}, "notes_on_the_results": {"notes": ["By Löwdin's projections in the DFT code, Ir's d orbitals hold 8.13 electrons, and dxy + dx²−y² − (dxz + dyz)/2 − dz² is +0.08, with z along the axis of Vzz. These counts move charge from anions to cations, so they compare only between sites with like neighbours, and to about 0.03 electron. A positive imbalance makes Vzz more positive, but uneven p orbitals, which aren't counted, often outweigh it.", "The gradient at Ir is less sure than the known error says.", "At Fe and Cu, a coarser mesh of k-points may change the gradient by up to a quarter, or by 0.04 × 10²¹ V/m² where it is small."]}, "run_times": {"this_property": ["r²SCAN single point with electric field gradients (8 atoms, 3,888 k-points, spin-polarised): 55 s on 16 vCPUs (Intel Xeon).", "r²SCAN single point with electric field gradients on a coarser k-mesh as a check (8 atoms, 1,728 k-points, spin-polarised): 32 s on 16 vCPUs (Intel Xeon).", "r²SCAN single point (8 atoms, 2,028 k-points, spin-polarised): 77 s on 16 vCPUs (AMD EPYC).", "Together these used 44 vCPU-minutes."]}}